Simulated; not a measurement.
{"formula": "Zr5Fe4Co", "space_group": "P4/mmm", "property": "altermagnetism and spin splitting", "method": {"name": "r²SCAN", "program": "dft", "known_error": "Its classing of a given order agreed with a second analysis for all 137 antiferromagnets in our tests, so it is as sure as the calculated order and structure."}, "notes": ["The remaining notes are on the crystal's structure and ground state.", "r²SCAN puts the magnetic metals Cr, Fe and Co too low in energy beside many of their compounds, so one that has been made can seem unstable, most of all where that element is among its competing phases.", "r²SCAN can give a metal moments that are too large, or that the real one lacks, and can choose the wrong order."], "caution": "The crystal's structure or ground state is in some doubt; see the notes after the results.", "structure": {"cell": {"a": 3.179, "c": 16.032}, "sites": [["Zr", "1a", 0, 0, 0], ["Zr", "2g", 0, 0, 0.199], ["Zr", "2g", 0, 0, 0.3979], ["Fe", "2h", 0.5, 0.5, 0.1002], ["Fe", "2h", 0.5, 0.5, 0.3005], ["Co", "1d", 0.5, 0.5, 0.5]], "relaxed_in": "r²SCAN", "starting_structure": "a calculated one from the Alexandria database"}, "values": {"is_altermagnet": false, "largest_spin_moment_within_a_sphere_μB": 1.45}, "ground_state": {"method": "r²SCAN", "program": "dft", "energy_above_hull_meV_per_atom": 97, "magnetic_order": "antiferromagnetic", "kind_of_order_is_decided_in_this_method": false}, "notes_on_the_results": {"notes": ["In the calculated order, spins are opposed in half of the Co–Co pairs at 3.18 Å and in half of the Fe1–Fe1 pairs at 3.18 Å. An element's sites are numbered as they come in the structure. The real crystal's pattern can be another.", "It isn't an altermagnet, since a translation takes one spin's atoms to the other's, which makes the two spins' bands the same at every k-point. None of the orders that were searched is one.", "The remaining notes are on the crystal's structure and ground state.", "The magnetic order is undecided, since the lowest states are too close to rank with confidence.", "In its magnetic order, a distortion strains the crystal by up to 0.9%, which is averaged out in the structure that is given."]}}